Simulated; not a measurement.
{"formula": "MgPt15Zn4", "space_group": "P4/mmm", "property": "plasma frequency and Fermi velocity", "method": {"name": "r²SCAN", "program": "The DFT code and BoltzTraP2 26.3.1", "known_error": "In our tests on 28 metals, its plasma frequencies missed the measured ones by 13% in the median and were mostly too high, most of all in the magnets Fe and FeSn, at 1.7 and 2.6 times the measured."}, "notes": ["BoltzTraP2 interpolated the bands from 8820 irreducible k-points. The sums over the Fermi surface are at 300 K, without spin–orbit coupling. The plasma frequency is Drude's, unscreened. All electrons are taken to have one mean free path λ, which isn't calculated. Correlations that make electrons heavier are left out."], "values": {"plasma_frequency_eV": 5.73, "rms_fermi_velocity_1e5_m_per_s": 4.45, "resistivity_times_mean_free_path_1e-16_ohm_m2": 7.67, "lowest_plasma_frequency_eV": 5.23, "highest_plasma_frequency_eV": 5.96, "resistivity_times_mean_free_path_along_best_axis_1e-16_ohm_m2": 7.06, "resistivity_times_mean_free_path_along_worst_axis_1e-16_ohm_m2": 9.26}, "structure": {"cell": {"a": 3.903, "c": 19.496}, "sites": [["Mg", "1a", 0, 0, 0], ["Pt", "1c", 0.5, 0.5, 0], ["Pt", "2e", 0, 0.5, 0.5], ["Pt", "2h", 0.5, 0.5, 0.2009], ["Pt", "2h", 0.5, 0.5, 0.4004], ["Pt", "4i", 0, 0.5, 0.1018], ["Pt", "4i", 0, 0.5, 0.3007], ["Zn", "2g", 0, 0, 0.2019], ["Zn", "2g", 0, 0, 0.4004]], "relaxed_in": "r²SCAN", "starting_structure": "a calculated one from the Alexandria database"}, "ground_state": {"method": "r²SCAN", "program": "dft", "energy_above_hull_meV_per_atom": 0, "magnetic_order": "none"}, "notes_on_the_results": {"notes": ["The plasma frequency is 5.96 eV in the ab plane and 5.23 along c, with a root mean square of 5.73. On their own k-mesh, these sums have 0.94 states per eV and atom at the Fermi level.", "The resistivity times λ is 7.06 × 10⁻¹⁶ Ω m² in the ab plane and 9.26 along c, with a harmonic mean of 7.67."]}, "run_times": {"this_property": ["r²SCAN single point with band energies, 35 runs (20 atoms, 144 k-points): from 17 s (bands at 44 k-points) to 1.9 min (bands at 541 k-points) on 16 vCPUs (Intel Xeon), summing to 41 min.", "BoltzTraP2, band interpolation and Boltzmann transport, 5 runs (20 atoms): from 4 s (15 bands, 44 irreducible k-points) to 17 s (16 bands, 1,224 irreducible k-points) on 4 vCPUs (AMD EPYC), summing to 37 s.", "BoltzTraP2, band interpolation and Boltzmann transport, 2 runs (20 atoms, 16 bands): 63 s (3,250 irreducible k-points) and 7.8 min (8,820 irreducible k-points) on 32 vCPUs.", "Together these used 16 vCPU-hours."]}}